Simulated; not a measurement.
{"formula": "La2Ag3In4Al", "space_group": "P-4m2", "property": "optical response and colour of a metal", "method": {"name": "r²SCAN", "program": "dft", "known_error": "In our tests on 21 metals, its reflectance near 633 nm missed the measured one by 4 percentage points in the median, but by 19 to 28 in copper, TiN and AuAl₂, and in an earlier test by 38 in VN."}, "notes": ["The spectrum is that of independent particles, without local fields or spin–orbit coupling. The free electrons' damping isn't calculated, but taken as 0.1 eV. The transitions between bands are smeared by 0.1 eV, and their lifetimes, which would smooth peaks and dips, are left out.", "A reflectance is a flat surface's at normal incidence, and the colour is that of its mirror reflection in daylight. They and ε are means over polarisations. The film is free-standing and has that mean ε, and the sunlight is AM1.5G. The sphere is far smaller than the wavelength, and a value for a range is a mean over photon energy. The dip is the lowest clear local minimum from 390 to 750 nm, and its place is only rough.", "r²SCAN puts the filled d bands of Ag too high, so any transitions from them begin too low, in a true metal by some tenths of an eV. r²SCAN misplaces the f levels of La, so the transitions from or to them are unreliable.", "The lowest plasmon is taken as the first energy at which ε₁ rises through zero with an ε₂ under 2, or under 5 if that zero is sharp. The strongest peak of energy loss can lie far higher. Over 8 eV ε₁ often grazes zero, so the plasmon can be many eV wide, and another zero could have counted. Its energy hasn't been tested against measurement."], "values": {"unscreened_plasma_energy_of_free_electrons_eV": 4.36, "least_unscreened_plasma_energy_over_polarisations_eV": 3.33, "polarisation_of_plasmon_and_onset": "across c", "lowest_plasmon_eV": 11.38, "interband_onset_eV": null, "reflectance_percent": {"450 nm": 50, "550 nm": 52, "633 nm": 54, "650 nm": 55}, "permittivity_at_633_nm": {"ε1": -2.7, "ε2": 17}, "dip_in_reflectance": {"wavelength_nm": 420, "reflectance_percent": 48}, "interband_ε2": {"0.5 eV": 68, "0.75 eV": 32, "1 eV": 20, "1.25 eV": 20, "1.5 eV": 25, "2 eV": 16, "3 eV": 14, "5 eV": 5.4}, "plasmonic_quality_−ε1/ε2_at_633_nm": 0.16, "colour_CIELAB": {"L*": 77, "a*": 0, "b*": 2, "C*": 2}, "sunlight_absorbed_by_an_opaque_piece_percent": 42, "daylight_through_a_10_nm_film_percent": 27, "width_of_hyperbolic_range_eV": 0.0, "absorption_of_a_small_sphere_in_water_um2_per_um3": {"400 to 700 nm": 17, "700 to 1350 nm": 6.3}, "mean_interband_ε2_from_800_to_2500_nm": 29}, "structure": {"cell": {"a": 4.545, "c": 11.754}, "sites": [["La", "2g", 0, 0.5, 0.2458], ["Ag", "1a", 0, 0, 0], ["Ag", "2g", 0, 0.5, 0.6386], ["In", "1c", 0.5, 0.5, 0.5], ["In", "1d", 0, 0, 0.5], ["In", "2g", 0, 0.5, 0.865], ["Al", "1b", 0.5, 0.5, 0]], "relaxed_in": "r²SCAN", "starting_structure": "a calculated one from the Alexandria database"}, "ground_state": {"method": "r²SCAN", "program": "dft", "energy_above_hull_meV_per_atom": 27, "magnetic_order": "none"}, "notes_on_the_results": {"notes": ["The free electrons' plasma energy is 4.36 eV (4.8 across c and 3.3 along c). The plasmon is given for light polarised across c, where the crystal conducts best. That polarisation's ε₁ first rises through zero at 1.24 eV, but with an ε₂ of 23 that is too damped to count as a plasmon. The lowest zero that is sharp, or has little loss, is the plasmon at 11.38 eV.", "For light polarised across c, the ε₂ of the transitions between bands is already over 1 at 0.3 eV, the lowest energy that is looked at, so no onset is given. A clear window, in which it stays under 1 just above the plasmon, is looked for only where the plasmon lies under 5 eV.", "At 633 nm, by axis, ε is −5.0 + 18i across c and 1.8 + 14i along c. Depending on the polarisation, it reflects 58% across c and 46% along c, a contrast of 12 points.", "The absorption of a small sphere of it in water has no strong, clear peak between 0.5 and 5 eV, but rises to 99 μm² per μm³ by 5 eV. The sphere's plasmon needs ε₁ near −3.5 and a small ε₂.", "From 1.75 eV to 3.04 eV, ε₁ is negative for one polarisation and positive for another, and that is the widest of several such stretches. But to count as hyperbolic it has to be larger in size than ε₂ in both, and no such range is 0.05 eV wide. Within that stretch it comes nearest at 2.08 eV, where ε is −3.5 + 17i across c and 3.2 + 15i along c."]}, "run_times": {"this_property": ["r²SCAN single point with independent-particle optics (10 atoms, 256 k-points, 128-point k-mesh for the optics, 161 bands, k·p interpolation between the k-points): 2.2 min on 4 vCPUs (Intel Xeon)."]}}